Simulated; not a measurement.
{"formula": "IrZnSn4", "space_group": "C2/m", "property": "relaxed structure and formation energy", "method": {"name": "r²SCAN", "program": "our DFT code", "known_error": "On alloys and other crystals with few anions or none in our tests, it missed measured formation enthalpies by 0.05 eV per atom and volumes by 1.5% on average. Its competing phases and elements may have used any of our builds. Put on one zero, their energies agreed within 0.13 meV per atom in nine of ten, but about one magnetic run in fifty ended in another state."}, "notes": ["A learned potential took the relaxation's first steps, and DFT finished it. No distortion of lower symmetry was looked for, except any that an order of spins or orbitals brings, so the crystal may be unstable against one.", "The values with spin–orbit coupling rest on a further run, with no atom moved. All the others leave it out. In our tests on six compounds, our DFT code and VASP differed by 0.01 eV per atom on average in the coupling's effect on the formation energy.", "The hull is built from a list of measured and predicted phases of these elements, in the same method. Most of those were relaxed by a learned potential and then loosely by DFT, which in a few left the potential's cell as it was.", "In our tests the cohesive energies of 22 transition metals missed by 0.4 eV per atom on average, and a compound carries its elements' errors in proportion.", "The states at the Fermi level are averaged over about 0.1 eV.", "A label such as Sn1 counts that element's sites, in the structure's order.", "The formation energy is relative to fcc Ir, hcp Zn and grey Sn.", "Our list of phases has no other structure of this formula, so none was compared.", "r²SCAN puts grey tin, the reference for Sn, about 0.1 eV per atom too far below white tin, the metal (against the real difference in Mehl et al., arXiv:2010.07168). So a metal's formation energy can be about 0.1 eV too high for each Sn atom, as our fit to measured intermetallics also finds, with a wide scatter. That changes its energy above the hull only where elemental Sn is a competing phase."], "values": {"formation_energy_eV_per_atom": -0.023, "energy_above_hull_meV_per_atom": 144, "cohesive_energy_eV_per_atom": 3.63, "band_gap_eV": 0.0, "states_at_fermi_level_per_eV_per_atom": 0.42, "unenhanced_sommerfeld_coefficient_mJ_per_K2_per_mol_of_atoms": 0.98, "density_g_per_cm3": 9.41, "volume_Å3_per_atom": 21.55, "magnetic_order": "none", "formation_energy_with_spin_orbit_eV_per_atom": -0.012, "band_gap_with_spin_orbit_eV": 0.0, "states_at_fermi_level_with_spin_orbit_per_eV_per_atom": 0.41, "dimensions_of_bonding": 3, "is_polar": false, "nearest_neighbours_Å": {"Ir–Sn": 2.81, "Ir–Zn": 2.83, "Zn–Sn": 2.84}, "neighbours": {"Ir": "8 Sn at 2.81 to 2.92 Å and 2 Zn at 2.83 Å", "Zn": "2 Ir at 2.83 Å and 8 Sn at 2.84 to 3.13 Å", "Sn1": "2 Ir at 2.83 Å, 7 Sn at 3.00 to 3.58 Å and 2 Zn at 3.08 Å", "Sn2": "2 Zn at 2.89 Å, 2 Ir at 2.90 Å and 9 Sn at 3.00 to 3.64 Å", "Sn3": "2 Ir at 2.81 and 2.92 Å, 2 Zn at 2.84 and 3.13 Å and 9 Sn at 2.99 to 3.70 Å"}, "lowest_mixture_of_other_formulas": [{"formula": "IrSn2", "space_group": "Fm-3m", "share_of_atoms": 0.409, "formation_energy_eV_per_atom": -0.298, "structure_is_from": "the Materials Project"}, {"formula": "Sn", "share_of_atoms": 0.394}, {"formula": "Ir2Zn11", "space_group": "I-43m", "share_of_atoms": 0.197, "formation_energy_eV_per_atom": -0.225, "structure_is_from": "the Materials Project"}], "energy_above_that_mixture_meV_per_atom": 144}, "structure": {"cell": {"a": 9.598, "b": 9.554, "c": 7.092, "beta": 127.31}, "sites": [["Ir", "4g", 0, 0.2471, 0], ["Zn", "4f", 0.25, 0.25, 0.5], ["Sn", "4i", 0.0059, 0, 0.2243], ["Sn", "4i", 0.3017, 0, 0.7655], ["Sn", "8j", 0.1404, 0.3436, 0.772]], "relaxed_in": "r²SCAN", "before_relaxation": {"source": "a calculated one from the Alexandria database", "space_group": "C2/m", "cell": {"a": 9.666, "b": 9.661, "c": 7.223, "beta": 127.95}, "sites": [["Ir", "4g", 0, 0.2459, 0], ["Zn", "4f", 0.25, 0.25, 0.5], ["Sn", "4i", 0.0095, 0, 0.2261], ["Sn", "4i", 0.3017, 0, 0.7696], ["Sn", "8j", 0.1398, 0.3433, 0.7728]]}}, "notes_on_the_results": {"notes": ["No lower state came from starting with parallel or opposed spins."]}, "run_times": {"relaxation_and_ground_state": ["The learned potential PET-MAD, first guess at the structure, which DFT may not use (12 atoms): 12 s on 4 vCPUs (AMD EPYC).", "Our DFT code, r²SCAN single point, 3 runs (12 atoms): from 15 s (120 k-points, light settings) to 23 s (36 k-points, spin-polarised) on 4 vCPUs, summing to 55 s.", "Our DFT code, r²SCAN single point, 9 runs: from 8 s (12 atoms, 120 k-points, spin-polarised, light settings) to 16 s (12 atoms, 360 k-points) on 16 vCPUs (AMD EPYC), summing to 1.8 min.", "Our DFT code, r²SCAN relaxation (12 atoms, 150 k-points, 9 steps): 17 s on 16 vCPUs (AMD EPYC).", "Our DFT code, r²SCAN single point with band energies (12 atoms, 160 k-points, bands at 258 k-points): 27 s on 16 vCPUs (AMD EPYC).", "Our DFT code, r²SCAN single point with density of states (12 atoms, 75 k-points, 600-point k-mesh for the density of states): 14 s on 16 vCPUs (AMD EPYC).", "Our DFT code, r²SCAN+SOC single point with density of states (12 atoms, 75 k-points, 600-point k-mesh for the density of states): 33 s on 16 vCPUs (AMD EPYC).", "Together these used 58 vCPU-minutes."]}}